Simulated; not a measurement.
{"formula": "Y2CoSn6", "space_group": "Cmmm", "property": "Mössbauer parameters", "of": {"nucleus": "119Sn"}, "method": {"name": "r²SCAN", "program": "dft", "known_error": "In our tests its isomer shifts missed 27 measured ones by 0.12 mm/s on average, and its splittings were typically a quarter off, and too large for tin(II)."}, "notes": ["The parameters are for atoms at rest. Velocities are for the γ ray of 23.87 keV. The splitting has the sign of eQVzz, for the excited level's tabulated quadrupole moment Q of −132 mb (Stone, IAEA, INDC(NDS)-0833, 2021). A site's number counts its element's sites in the structure's order.", "The isomer shift is against CaSnO₃ or SnO₂, from the density at the nucleus by a straight line that is fitted to the measured shifts of 27 sites. How well it ranks similar crystals hasn't been tested.", "Spin–orbit coupling is left out, which can move the gradients at and beside Sn. In our tests it moved some heavy elements' by next to nothing, and Bi's in Bi₂Se₃ by over half.", "The remaining notes are on the crystal's structure and ground state.", "r²SCAN puts the magnetic metals Cr, Fe and Co too low in energy beside many of their compounds, so one that has been made can seem unstable, most of all where that element is among its competing phases. r²SCAN puts grey tin, the reference for Sn, about 0.1 eV per atom too far below white tin, the metal (against the real difference in Mehl et al., arXiv:2010.07168). So a metal's formation energy can be about 0.1 eV too high for each Sn atom, as our fit to measured intermetallics also finds, with a wide scatter. That changes its energy above the hull only where elemental Sn is a competing phase."], "values": {"sites": {"Sn1": {"isomer_shift_mm_per_s": 1.99, "quadrupole_splitting_mm_per_s": -1.08, "Vzz_1e21_V_per_m2": 12.7, "asymmetry": 0.41, "Vzz_axis": "along a"}, "Sn2": {"isomer_shift_mm_per_s": 2.01, "quadrupole_splitting_mm_per_s": -1.13, "Vzz_1e21_V_per_m2": 13.4, "asymmetry": 0.3, "Vzz_axis": "along c"}, "Sn3": {"isomer_shift_mm_per_s": 2.1, "quadrupole_splitting_mm_per_s": 1.44, "Vzz_1e21_V_per_m2": -15.8, "asymmetry": 0.79, "Vzz_axis": "along c"}}, "mean_isomer_shift_mm_per_s": 2.03}, "structure": {"cell": {"a": 4.303, "b": 22.967, "c": 4.398}, "sites": [["Y", "4i", 0, 0.1755, 0], ["Co", "2c", 0.5, 0, 0.5], ["Sn", "4i", 0, 0.434, 0], ["Sn", "4j", 0, 0.067, 0.5], ["Sn", "4j", 0, 0.2933, 0.5]], "relaxed_in": "r²SCAN", "starting_structure": "a calculated one from the Open Quantum Materials Database"}, "ground_state": {"method": "r²SCAN", "program": "dft", "energy_above_hull_meV_per_atom": 15, "magnetic_order": "none"}, "notes_on_the_results": {"notes": ["By Löwdin's projections, Sn1's valence shell holds 1.41 s and 2.67 p electrons, of which the p orbital along the axis of Vzz holds 0.81 electrons, and the two across it 0.93 each on average; Sn2's valence shell holds 1.42 s and 2.65 p electrons, of which the p orbital along the axis of Vzz holds 0.80 electrons, and the two across it 0.93 each on average; Sn3's valence shell holds 1.41 s and 2.85 p electrons, of which the p orbital along the axis of Vzz holds 1.11 electrons, and the two across it 0.87 each on average. These counts move charge from anions to cations, so they compare only between sites with like neighbours, and to about 0.03 electron. In our tests such counts followed large changes of a gradient, but not always those of about 10%. In a few test crystals an s electron was worth about +3.6 mm/s of shift, and a p electron −0.4."]}, "run_times": {"this_property": ["r²SCAN single point with electric field gradients, 2 runs (9 atoms): 16 s (880 k-points) and 32 s (1,980 k-points) on 16 vCPUs (AMD EPYC).", "r²SCAN single point (9 atoms, 480 k-points): 51 s on 4 vCPUs (AMD EPYC).", "Together these used 16 vCPU-minutes."]}}